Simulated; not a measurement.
{"series": "Permittivity and gap: perovskite SrTiO₃ with 1 M for Ti and 2 La for Sr in 8 formula units, in the lowest arrangement found, stress-free", "what_changes": "M", "about": "These values are gathered from the members' own records, and the series may have further members that aren't given here. A pair of members is compared in the methods that have both. The methods disagree on it if two put it in opposite orders, each by more than any stated margin, and it's otherwise too close to tell if one is within that margin. Signs are counted likewise. A percentage is null where the mean size is within the margin. Agreement between methods doesn't show that they're right.", "quantities": [{"quantity": "1000 over the mean static permittivity", "methods_and_checks": ["DFT in VASP at 0 K, in small ordered cells, from structures that the learned potential PET-MAD proposed. Each functional has its own relaxations. A ferroelectric cell's permittivity is that of one frozen domain. So a dopant or strain that makes it more polar can lower it here, and yet raise it at room temperature, by bringing the Curie point nearer. No such permittivity has a check against measurements. Of the checks against measurements that bear on such cells, r²SCAN+rVV10 passed 2 and missed 3, as the members' records say. It missed the check of changes with doping and alloying. A doped cell is one arrangement in one shape of cell, either of which can decide the sign of a change. Undoped SrTiO₃ is slightly ferroelectric here in r²SCAN+rVV10 and PBEsol, but not in the LDA, so a change that undoes this can raise its permittivity. The real crystal isn't polar even when cold, because of its ions' quantum motion, which is left out here."], "members": [{"member": "Mg", "note": "As the cell repeats, its added La and Mg atoms form endless rows of sites under 4 Å apart. By formal charges, its ions' shifts give a polarisation in µC/cm² of 8 in r²SCAN+rVV10, 11.4 in PBEsol and 5.4 in the LDA. Its own record lists a doubt.", "r²SCAN+rVV10": 5.4, "PBEsol": 7.4, "LDA": 5.6}, {"member": "Zn", "note": "As the cell repeats, its added La and Zn atoms form endless rows of sites under 4 Å apart. By formal charges, its ions' shifts give a polarisation in µC/cm² of 10.6 in r²SCAN+rVV10, 13.5 in PBEsol and 8.7 in the LDA. Its own record lists a doubt.", "r²SCAN+rVV10": 6.7, "PBEsol": 8.5, "LDA": 7.0}], "agreement": {"margin": 0.3, "all methods": {"on_each_member's_sign": {"agree": 2, "disagree": 0}, "on_each_pair's_order": {"agree": 1, "disagree": 0}}, "PBEsol against r²SCAN+rVV10": {"on_each_member's_sign": {"agree": 2, "disagree": 0}, "on_each_pair's_order": {"agree": 1, "disagree": 0}, "mean_difference": 1.9, "mean_absolute_difference_as_percent_of_the_mean_size": 31.4, "mean_absolute_difference_in_changes_between_members_as_percent_of_their_mean_size": 15.4}, "LDA against r²SCAN+rVV10": {"on_each_member's_sign": {"agree": 2, "disagree": 0}, "on_each_pair's_order": {"agree": 1, "disagree": 0}, "mean_difference": 0.25, "mean_absolute_difference_as_percent_of_the_mean_size": 4.1, "mean_absolute_difference_in_changes_between_members_as_percent_of_their_mean_size": 7.7}}}, {"quantity": "the permittivity between fields of ±1 MV/cm along the most polarisable axis", "methods_and_checks": ["DFT in VASP at 0 K, in small ordered cells, from structures that the learned potential PET-MAD proposed. Each functional has its own relaxations. Of the checks against measurements that bear on such cells, r²SCAN+rVV10 passed none and missed 1, as the members' records say. A doped cell is one arrangement in one shape of cell, either of which can decide the sign of a change."], "members": [{"member": "Mg", "note": "As the cell repeats, its added La and Mg atoms form endless rows of sites under 4 Å apart. The field switches it in r²SCAN+rVV10 and PBEsol. Its own record lists a doubt.", "r²SCAN+rVV10": 159.0, "PBEsol": 189.0, "LDA": 136.0}, {"member": "Zn", "note": "As the cell repeats, its added La and Zn atoms form endless rows of sites under 4 Å apart. The field switches it in r²SCAN+rVV10 and PBEsol. Its own record lists a doubt.", "r²SCAN+rVV10": 179.0, "PBEsol": 182.0, "LDA": 151.0}], "agreement": {"margin": 4.5, "all methods": {"on_each_member's_sign": {"agree": 2, "disagree": 0}, "on_each_pair's_order": {"agree": 0, "disagree": 1}}, "PBEsol against r²SCAN+rVV10": {"on_each_member's_sign": {"agree": 2, "disagree": 0}, "on_each_pair's_order": {"agree": 0, "disagree": 1}, "mean_difference": 16.5, "mean_absolute_difference_as_percent_of_the_mean_size": 9.8, "mean_absolute_difference_in_changes_between_members_as_percent_of_their_mean_size": 135.0}, "LDA against r²SCAN+rVV10": {"on_each_member's_sign": {"agree": 2, "disagree": 0}, "on_each_pair's_order": {"agree": 1, "disagree": 0}, "mean_difference": -25.5, "mean_absolute_difference_as_percent_of_the_mean_size": 15.1, "mean_absolute_difference_in_changes_between_members_as_percent_of_their_mean_size": 25.0}}}, {"quantity": "the gap, in eV", "methods_and_checks": ["DFT in VASP at 0 K, in small ordered cells, from structures that the learned potential PET-MAD proposed. Each functional has its own relaxations, but for the hybrids and any G₀W₀, which are on the r²SCAN+rVV10 structures. Of the checks against measurements that bear on such cells, HSE06 passed 1 and missed none, as the members' records say. A doped cell is one arrangement in one shape of cell, either of which can decide the sign of a change."], "members": [{"member": "Mg", "note": "As the cell repeats, its added La and Mg atoms form endless rows of sites under 4 Å apart. Its own record lists a doubt.", "r²SCAN+rVV10": 2.51, "PBEsol": 2.21, "LDA": 2.1, "HSE06": 3.64, "dielectric-dependent hybrid": 3.66}, {"member": "Zn", "note": "As the cell repeats, its added La and Zn atoms form endless rows of sites under 4 Å apart. Its own record lists a doubt.", "r²SCAN+rVV10": 1.94, "PBEsol": 1.68, "LDA": 1.43, "HSE06": 3.23, "dielectric-dependent hybrid": 3.19}], "agreement": {"margin": 0.02, "all methods": {"on_each_member's_sign": {"agree": 2, "disagree": 0}, "on_each_pair's_order": {"agree": 1, "disagree": 0}}, "PBEsol against r²SCAN+rVV10": {"on_each_member's_sign": {"agree": 2, "disagree": 0}, "on_each_pair's_order": {"agree": 1, "disagree": 0}, "mean_difference": -0.28, "mean_absolute_difference_as_percent_of_the_mean_size": 12.6, "mean_absolute_difference_in_changes_between_members_as_percent_of_their_mean_size": 7.0}, "LDA against r²SCAN+rVV10": {"on_each_member's_sign": {"agree": 2, "disagree": 0}, "on_each_pair's_order": {"agree": 1, "disagree": 0}, "mean_difference": -0.46, "mean_absolute_difference_as_percent_of_the_mean_size": 20.7, "mean_absolute_difference_in_changes_between_members_as_percent_of_their_mean_size": 17.5}, "HSE06 against r²SCAN+rVV10": {"on_each_member's_sign": {"agree": 2, "disagree": 0}, "on_each_pair's_order": {"agree": 1, "disagree": 0}, "mean_difference": 1.21, "mean_absolute_difference_as_percent_of_the_mean_size": 54.4, "mean_absolute_difference_in_changes_between_members_as_percent_of_their_mean_size": 28.1}, "dielectric-dependent hybrid against r²SCAN+rVV10": {"on_each_member's_sign": {"agree": 2, "disagree": 0}, "on_each_pair's_order": {"agree": 1, "disagree": 0}, "mean_difference": 1.2, "mean_absolute_difference_as_percent_of_the_mean_size": 53.9, "mean_absolute_difference_in_changes_between_members_as_percent_of_their_mean_size": 17.5}}}]}